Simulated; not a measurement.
{"formula": "BN", "space_group": "F-43m", "property": "dielectric response", "method": {"name": "r²SCAN perturbation theory, at 0 K", "program": "dft", "known_error": "In our tests against measurements, in r²SCAN, electronic permittivities of main-group and closed-shell compounds were typically 4% too high (65 crystals), and static ones under 20 were 4% off (85, mostly measured at room temperature)."}, "notes": ["The indices and the reflectance, at normal incidence, hold well below the gap and above the vibrations, and the polarisability is by Clausius and Mossotti's relation.", "The listed frequencies are harmonic, at Γ and transverse, with each degenerate set given once. Stability away from Γ wasn't calculated.", "The static permittivity is for a cell that keeps its shape, so it leaves out any part from a piezoelectric strain.", "The remaining notes are on the crystal's structure and ground state.", "The measured crystal that matches it was made under high pressure, and may be only metastable at normal pressure.", "A real form can lie above another if it is made at high pressure or temperature. DFT can also misrank two forms, as r²SCAN puts rutile above anatase, and hcp Co above bcc.", "The gap in r²SCAN is typically 20 to 30% too narrow, by our tests."], "values": {"static_permittivity": 6.93, "electronic_permittivity": 4.45, "ionic_permittivity": 2.48, "refractive_index": 2.11, "principal_refractive_indices": [2.11, 2.11, 2.11], "birefringence": 0.0, "reflectance_below_the_gap": 0.127, "electronic_polarisability_Å3_per_formula_unit": 1.5, "static_permittivity_tensor": [[6.93, 0, 0], [0, 6.93, 0], [0, 0, 6.93]], "electronic_permittivity_tensor": [[4.45, 0, 0], [0, 4.45, 0], [0, 0, 4.45]], "born_charges_e": [{"site": "B", "mean": 1.98}, {"site": "N", "mean": -1.98}], "infrared_active_frequencies_cm-1": [1044], "permittivity_that_each_adds": [2.48], "other_optical_frequencies_cm-1": [], "highest_polar_longitudinal_frequency_cm-1": 1302}, "measured": ["The measured highest Raman-active phonon that isn't an LO mode is 1056 cm⁻¹, by Raman scattering, on a grain of about 200 μm (Chatzakis et al., arXiv:1812.11146, 2018).", "The measured static permittivity is 6.8, from the refractive index's dispersion, on thin platelets (Eremets et al., Physical Review B, 1995).", "The measured electronic permittivity is 4.46, from optical interference spectra, on platelets (Eremets et al., Physical Review B, 1995).", "The measured refractive index is about 2.1, in the infrared, at 300 K (quoted by the Ioffe Institute's archive of semiconductors).", "A measured frequency includes anharmonicity, which a harmonic one leaves out, and a mode that the measurement doesn't see can lie higher.", "A static permittivity can change greatly with temperature where a phonon is soft.", "An index that is measured with visible or near-infrared light lies above its long-wavelength limit, and the more so the nearer the light is to the gap.", "Measured: electronic permittivity 4.5 (zincblende).", "Measured: electronic permittivity 4.5.", "Measured: highest zone-centre phonon 1055 cm⁻¹ (zinc blende, UV Raman).", "Measured: highest zone-centre phonon 1056 cm⁻¹ (zinc blende (cubic), Raman scattering).", "Measured: highest zone-centre phonon 1054 cm⁻¹.", "Measured: refractive index 2.12 (cubic).", "Measured: refractive index 2.097 (cubic, at 712.5 nm, 300 K).", "Measured on BN (hexagonal layered (hBN), P63/mmc): size of the birefringence 0.9 (single crystal, at 250 nm, optically negative, imaging spectroscopic ellipsometry).", "Measured: static permittivity 7.1 (cubic, 300 K, IR reflectivity).", "Measured: static permittivity 7.1 (300 K, infrared reflectivity).", "Measured: zone-centre LO phonon 1305 cm⁻¹ (cubic, polycrystal, Raman scattering).", "Measured: zone-centre LO phonon 161.7 meV (zincblende).", "Measured: zone-centre LO phonon 1305 cm⁻¹ (cubic, zinc blende, 298 K, Raman scattering)."], "structure": {"cell": {"a": 3.61}, "sites": [["B", "4a", 0, 0, 0], ["N", "4c", 0.25, 0.25, 0.25]], "relaxed_in": "r²SCAN", "starting_structure": "a measured one from the Crystallography Open Database"}, "ground_state": {"method": "r²SCAN", "program": "dft", "energy_above_hull_meV_per_atom": 59, "magnetic_order": "none"}, "notes_on_the_results": {"notes": ["The ions' part of the static permittivity comes from the vibration at 1044 cm⁻¹, whose kinetic energy is 56% B and 44% N.", "The remaining notes are on the crystal's structure and ground state.", "The crystal lies 59 meV per atom above another structure of this formula, a measured one (COD 9008997) in space group P6_3/mmc, whose strongest bonds, judged by their lengths, form layers."]}, "run_times": {"this_property": ["r²SCAN DFPT Γ-point phonons, permittivity and Born charges with their ground state (2 atoms, 9×9×9 k-mesh, 10×10×10 k-mesh for the field's response in a reduced basis): 21 s on 4 vCPUs (Intel Xeon)."]}}